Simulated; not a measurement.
{"formula": "CuS2O6F2", "space_group": "P-1", "property": "phonon spectrum", "method": {"name": "harmonic phonons by finite displacements in r²SCAN+rVV10", "program": "The DFT code for the forces and phonopy 4.13 for the interpolation, with our own scripts for the force constants and sums", "known_error": "In our tests of r²SCAN on magnetic insulators, mostly with a U, the highest optical frequency at Γ, without any longitudinal shift, was typically 1% from the measured one and at worst 35% (17 crystals), and the entropy, which lacks the spins' part, up to 22% too low (4)."}, "notes": ["The force constants are from frozen waves at 8 distinct wavevectors, on a superlattice that is at least 9 Å across. One further wave was calculated apart, and the interpolation doesn't use it.", "The LO–TO splitting is from Born charges and ε∞ found by perturbation theory with PBEsol+U, on the crystal as relaxed in PBEsol+U, with a U of 7 eV on Cu, so the longitudinal modes and the highest frequency are less sure than the rest.", "The optical frequencies at Γ are without the shift of the longitudinal modes.", "The sums over the modes are given whether or not the crystal survives to each temperature, and leave out anharmonicity, thermal expansion and the spins' part.", "An instability between the calculated wavevectors could be missed, as could a weak one to a uniform strain.", "The Debye temperature is that of a Debye spectrum with the same mean frequency, and can lie far from the usual one, which rests on the sound waves.", "The dispersion's lines are in the reciprocal axes of the conventional cell, and run from Γ up to the wave that doubles the primitive cell. A point with * is interpolated, which is least sure for the lowest branches, and can make a real mode imaginary. At ζ = 0 the longitudinal modes have their shift for that direction. On a superlattice under 10 Å across, a low mode with * can be off by half or more, as one was in our test of HfVGe. Here the interpolation may well make the lowest modes too soft.", "Wavevectors q are in the reciprocal axes of the conventional cell.", "The remaining notes are on the crystal's structure and ground state.", "Without a U, the gap in r²SCAN+rVV10 of a compound with moments on an open d shell can be several times too narrow.", "r²SCAN+rVV10 can choose the wrong magnetic order, or give one to a crystal that really has none."], "caution": "Some of these results are doubtful; see the notes after them.", "values": {"has_imaginary_modes": false, "highest_frequency_cm-1": 1369, "optical_frequencies_at_gamma_cm-1": [93, 93, 103, 119, 132, 157, 159, 172, 186, 255, 280, 318, 410, 412, 425, 427, 540, 549, 584, 591, 604, 622, 794, 840, 1067, 1101, 1142, 1170, 1285, 1288], "highest_longitudinal_frequency_at_gamma_cm-1": 1369, "frequencies_at_zone_boundary_cm-1": {"q = (0, 0, 1/2)": [34, 42, 53, 79, 90, 106, 123, 137, 140, 161, 165, 193, 262, 274, 329, 408, 414, 426, 426, 550, 552, 584, 591, 604, 622, 840, 856, 1100, 1111, 1142, 1170, 1284, 1289], "q = (0, 1/2, 1/2)": [52, 64, 82, 98, 112, 133, 134, 137, 151, 163, 167, 176, 252, 258, 316, 406, 418, 428, 436, 543, 544, 587, 594, 608, 627, 813, 816, 1070, 1087, 1145, 1184, 1315, 1349], "q = (0, 1/2, 0)": [56, 76, 77, 97, 114, 124, 130, 141, 151, 163, 166, 177, 246, 264, 322, 403, 418, 429, 433, 543, 545, 587, 594, 611, 629, 807, 818, 1080, 1081, 1143, 1186, 1309, 1360], "q = (1/2, 1/2, 1/2)": [58, 82, 88, 104, 119, 126, 130, 137, 153, 154, 187, 204, 236, 249, 314, 404, 423, 423, 430, 541, 546, 586, 594, 615, 628, 807, 819, 1065, 1074, 1190, 1235, 1304, 1324], "q = (1/2, 0, 0)": [63, 70, 92, 95, 118, 119, 136, 148, 164, 174, 197, 201, 224, 249, 318, 404, 411, 419, 436, 540, 546, 582, 594, 622, 630, 803, 818, 1060, 1078, 1195, 1254, 1305, 1308], "q = (1/2, 1/2, 0)": [66, 81, 83, 93, 121, 122, 134, 145, 146, 156, 189, 204, 232, 252, 316, 397, 423, 425, 432, 541, 546, 587, 597, 615, 628, 800, 822, 1060, 1078, 1189, 1234, 1305, 1329], "q = (1/2, 0, 1/2)": [69, 87, 89, 93, 115, 117, 130, 145, 159, 176, 200, 200, 224, 251, 317, 405, 413, 421, 433, 542, 545, 581, 594, 620, 629, 812, 814, 1067, 1073, 1196, 1252, 1304, 1304]}, "dispersion_cm-1": {"(ζ, 0, 0)": {"ζ = 0": [0, 0, 0, 93, 94, 103, 119, 132, 159, 171, 172, 189, 277, 280, 320, 410, 416, 427, 428, 540, 549, 584, 597, 603, 627, 794, 840, 1068, 1101, 1143, 1268, 1288, 1309], "ζ = 1/4*": [33, 58, 79, 91, 104, 118, 130, 142, 156, 158, 181, 196, 240, 295, 309, 402, 414, 425, 433, 538, 548, 585, 590, 619, 626, 797, 831, 1061, 1089, 1172, 1261, 1298, 1309], "ζ = 1/2": [63, 70, 92, 95, 118, 119, 136, 148, 164, 174, 197, 201, 224, 249, 318, 404, 411, 419, 436, 540, 546, 582, 594, 622, 630, 803, 818, 1060, 1078, 1195, 1254, 1305, 1308]}, "(0, ζ, 0)": {"ζ = 0": [0, 0, 0, 93, 94, 103, 124, 132, 159, 172, 180, 195, 257, 280, 320, 410, 417, 425, 427, 540, 549, 584, 591, 603, 634, 794, 840, 1072, 1101, 1143, 1173, 1288, 1368], "ζ = 1/4*": [26, 43, 65, 90, 100, 118, 133, 142, 153, 168, 171, 182, 260, 265, 321, 406, 418, 427, 430, 540, 547, 587, 590, 605, 634, 798, 832, 1074, 1092, 1143, 1180, 1300, 1365], "ζ = 1/2": [56, 76, 77, 97, 114, 124, 130, 141, 151, 163, 166, 177, 246, 264, 322, 403, 418, 429, 433, 543, 545, 587, 594, 611, 629, 807, 818, 1080, 1081, 1143, 1186, 1309, 1360]}, "(0, 0, ζ)": {"ζ = 0": [0, 0, 0, 93, 95, 103, 119, 132, 159, 159, 172, 190, 256, 280, 324, 410, 413, 425, 427, 549, 550, 584, 591, 603, 622, 840, 852, 1101, 1107, 1143, 1170, 1285, 1288], "ζ = 1/4*": [23, 28, 37, 85, 95, 105, 121, 132, 152, 160, 169, 192, 259, 276, 327, 409, 414, 425, 427, 549, 551, 584, 591, 604, 622, 840, 854, 1101, 1109, 1142, 1170, 1284, 1289], "ζ = 1/2": [34, 42, 53, 79, 90, 106, 123, 137, 140, 161, 165, 193, 262, 274, 329, 408, 414, 426, 426, 550, 552, 584, 591, 604, 622, 840, 856, 1100, 1111, 1142, 1170, 1284, 1289]}}, "density_of_states": {"bin_width_cm-1": 100, "percent_of_modes": [11, 24, 7, 3, 12, 12, 6, 0, 6, 0, 6, 4, 4, 4]}, "mean_frequency_cm-1": 493, "mean_frequency_by_element_cm-1": {"Cu": 193, "S": 684, "O": 525, "F": 359}, "debye_temperature_of_the_mean_frequency_K": 947, "widest_gap_cm-1": 202, "branch_groups": [{"branches": 15, "range_cm-1": [0, 329], "kinetic_energy_percent": {"O": 47, "F": 21, "Cu": 19, "S": 13}}, {"branches": 4, "range_cm-1": [397, 436], "kinetic_energy_percent": {"O": 71, "F": 23}}, {"branches": 2, "range_cm-1": [535, 552], "kinetic_energy_percent": {"O": 59, "F": 25, "S": 16}}, {"branches": 4, "range_cm-1": [581, 635], "kinetic_energy_percent": {"O": 70, "S": 21}}, {"branches": 2, "range_cm-1": [794, 856], "kinetic_energy_percent": {"F": 52, "S": 38, "O": 10}}, {"branches": 2, "range_cm-1": [1058, 1111], "kinetic_energy_percent": {"O": 86, "S": 14}}, {"branches": 4, "range_cm-1": [1142, 1369], "kinetic_energy_percent": {"O": 56, "S": 44}}], "zero_point_energy_meV_per_atom": 91.8, "vibrational_free_energy_meV_per_atom": {"50 K": 91, "100 K": 89, "200 K": 79, "298 K": 62, "600 K": -21, "1000 K": -182}, "vibrational_entropy_J_per_K_mol_atoms": {"50 K": 2.2, "100 K": 6.3, "200 K": 13.5, "298 K": 19.4, "600 K": 32.7, "1000 K": 44.2}, "isochoric_heat_capacity_J_per_K_mol_atoms": {"50 K": 3.9, "100 K": 8.0, "200 K": 13.0, "298 K": 16.3, "600 K": 21.3, "1000 K": 23.4}, "isochoric_specific_heat_at_298_K_J_per_g_K": 0.686, "mean_on_site_force_constant_N_per_m": {"Cu": 194, "S": 1276, "O": 405, "F": 225}, "rms_displacement_along_one_axis_at_298_K_Å": null, "rms_displacement_along_one_axis_at_0_K_Å": null, "rms_displacement_by_axis_at_298_K_Å": null}, "structure": {"cell": {"a": 4.749, "b": 4.929, "c": 6.752, "alpha": 92.41, "beta": 91.25, "gamma": 117.43}, "sites": [["Cu", "1a", 0, 0, 0], ["S", "2i", 0.34, 0.6754, 0.7682], ["O", "2i", 0.0607, 0.706, 0.8243], ["O", "2i", 0.3242, 0.3846, 0.8038], ["O", "2i", 0.3619, 0.0547, 0.1734], ["F", "2i", 0.3276, 0.6863, 0.5382]], "relaxed_in": "r²SCAN+rVV10", "starting_structure": "a calculated one from the Alexandria database"}, "ground_state": {"method": "r²SCAN+rVV10", "program": "dft", "energy_above_hull_meV_per_atom": 0, "magnetic_order": "antiferromagnetic"}, "notes_on_the_results": {"notes": ["No mode is imaginary at the wavevectors that were calculated. Between them the interpolation dips to 40i cm⁻¹ in a few modes, which is probably its own error. Calculated directly at q = (1/5, −1/5, 0), where it gave 38i, the lowest mode is 33 cm⁻¹. At its other dips, calculated directly, the lowest mode is 44 cm⁻¹ at q = (−1/5, 1/5, 2/5). The interpolation dips at q = (0, 1/5, −1/5) too, where there is no direct result.", "The zone's boundary is listed only where a wave doubles the cell. The softest mode there has 41% of its kinetic energy on O, 27% on Cu and 24% on S, and moves the atoms mostly along b.", "The displacements are unsettled and may be far off, and the sums at 50 to 200 K are less sure than the rest, since they rest on the longest waves, which the interpolation makes too soft.", "The forces are those of its calculated antiferromagnetic order at 0 K.", "The remaining notes are on the crystal's structure and ground state.", "The crystal's relaxation began in space group P-3 with 11 atoms in the primitive cell, and didn't keep that symmetry."]}, "run_times": {"this_property": ["r²SCAN+rVV10 single point, 199 runs (spin-polarised): from 13 s (22 atoms, 96 k-points) to 2.5 min (110 atoms, 18 k-points) on 16 vCPUs, summing to 2.4 h.", "PBEsol+U single point, 4 runs (22 atoms, spin-polarised): from 14 s (18 k-points, light settings) to 19 s (36 k-points) on 4 vCPUs (AMD EPYC), summing to 65 s.", "PBEsol+U search for the lowest filling of the orbitals, 2 runs (22 atoms, spin-polarised, light settings): 6 s (8 k-points) and 11 s (12 k-points) on 4 vCPUs (AMD EPYC).", "PBEsol+U relaxation, 3 runs (22 atoms, spin-polarised): from 11 s (32 k-points, 2 steps) to 38 s (36 k-points, 15 steps) on 16 vCPUs (AMD EPYC), summing to 77 s.", "PBEsol+U single point with band energies, 2 runs (22 atoms, 128 k-points, spin-polarised): 27 s (bands at 51 k-points) and 39 s (bands at 110 k-points) on 16 vCPUs (AMD EPYC).", "PBEsol+U DFPT permittivity and Born charges with their ground state (22 atoms, 48 k-points, 96-point k-mesh for the field's response in a reduced basis, spin-polarised): 3.8 min on 16 vCPUs (AMD EPYC).", "phonopy, phonon spectrum and thermal properties from given force constants (11 atoms): 16 s on 4 vCPUs (Intel Xeon).", "phonopy, phonon density of states from given force constants (11 atoms): 6 s on 4 vCPUs (Intel Xeon).", "phonopy, phonon dispersion from given force constants (11 atoms): 1 s on 4 vCPUs (Intel Xeon).", "Together these used 41 vCPU-hours."]}}